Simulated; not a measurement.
{"formula": "PtS2", "space_group": "R-3m", "property": "surface energy and band edges", "of": {"face": "(0 0 0 1)", "termination": "S, with Pt at 1.25 Å beneath it as cut"}, "method": {"name": "r²SCAN+rVV10 on a slab, with HSE06 for the band edges that are marked so", "program": "dft", "known_error": "In our tests on ten faces, ionisation energies were on average 0.4 eV off in HSE06 and 0.8 in r²SCAN, and up to 1.1 and 1.7 too low (MgO), and seven faces' affinities 0.3 and 0.4 eV off on average, and up to 0.9 and 1.2; the surface energy is untested."}, "notes": ["Layers, chains or molecules can stay where the learned potential left them, with forces under the limit, so the outer atoms' moves are unsure.", "The cut breaks no bond between nearest neighbours.", "The slab is bare and stoichiometric. A learned potential (PET-OMat) chose its cut and starting positions, from which r²SCAN+rVV10 relaxed it, with its middle held. A reconstruction may have been missed.", "The values leave out spin–orbit coupling.", "The remaining notes are on the crystal's structure and ground state.", "The gap in r²SCAN+rVV10 is typically 20 to 30% too narrow, by our tests."], "values": {"surface_energy_J_per_m2": 0.1, "cleavage_energy_meV_per_A2": 12.6, "ionisation_energy_eV": 6.39, "electron_affinity_eV": 4.9, "ionisation_energy_hse06_eV": 6.67, "electron_affinity_hse06_eV": 4.6, "gap_at_face_eV": 1.49, "tensile_surface_stress_averaged_over_directions_N_per_m": 0.0, "outer_atoms_move_out_from_slab_middle_A": {"S": 0.0}}, "structure": {"cell": {"a": 3.523, "c": 18.561}, "sites": [["Pt", "3a", 0, 0, 0], ["S", "6c", 0, 0, 0.4005]], "relaxed_in": "r²SCAN+rVV10", "starting_structure": "a calculated one from the Alexandria database", "slab": {"atoms": 12, "thickness_A": 24.7, "surface_cell": {"a": 3.52, "b": 3.52, "gamma": 120.0}}}, "ground_state": {"method": "r²SCAN+rVV10", "program": "dft", "energy_above_hull_meV_per_atom": 38, "magnetic_order": "none"}, "notes_on_the_results": {"notes": ["The remaining notes are on the crystal's structure and ground state.", "The crystal lies 38 meV per atom above another structure of this formula, a measured one (COD 1541044) in space group P-3m1."]}, "run_times": {"this_property": ["The learned potential PET-OMat, first guess at the structure, which DFT may not use (3 atoms): 12 s on 4 vCPUs (Intel Xeon).", "The learned potential PET-OMat, screening and relaxations of candidate slabs (at most 128 atoms, 13 faces): 41 s on 16 vCPUs (Intel Xeon).", "r²SCAN+rVV10 relaxation in a fixed cell, 2 runs (25 k-points, cell with vacuum, 2 steps): 6 s (9 atoms) and 7 s (12 atoms) on 4 vCPUs (AMD EPYC).", "r²SCAN+rVV10 single point, 4 runs: from 4 s (3 atoms, 144 k-points) to 7 s (12 atoms, 36 k-points, cell with vacuum) on 4 vCPUs (AMD EPYC), summing to 21 s.", "r²SCAN+rVV10 single point with band energies, 3 runs: from 4 s (3 atoms, 256 k-points, bands at 1 k-point) to 11 s (12 atoms, 36 k-points, bands at 19 k-points, cell with vacuum) on 4 vCPUs (AMD EPYC), summing to 19 s.", "HSE06 single point with band energies (3 atoms, 256 k-points, bands at 5 k-points): 11 s on 16 vCPUs (AMD EPYC).", "HSE06 single point (9 atoms, 16 k-points, cell with vacuum): 7 s on 16 vCPUs (AMD EPYC).", "Together these used 20 vCPU-minutes."]}}